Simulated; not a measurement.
{"material": "amorphous SiO₂/largely crystalline HfO₂ with an oxide layer of 75% Nb and 25% Mo", "family": "dipole layers between amorphous silica and largely crystalline hafnia", "design": {"dopant": "Mo", "codopant": "Nb", "share": 75}, "added_cations_1e14_per_cm2": {"Mo": 1.81, "Nb": 5.44}, "method": "Learned potentials made this structure. NEP89 quenched the two films, and PET-MAD relaxed them, and then, with every mass set to 25 u, melted the middle of the stack at 5000 K, held it at 3200 K for 4.5 ps, cooled it to 1400 K in 9 ps and then to 100 K, and relaxed it. r²SCAN at 500 eV (PAW, Γ point, dipole correction) then relaxed it for up to 12 steps, towards 0.12 eV/Å. Atoms tagged 0 stayed where the potentials put them, and those tagged 2 moved as one body. The undoped stacks' and crystalline oxides' values were calculated beforehand in the DFT code, with the same PAW files. A threshold shift is the vacuum step of a blank, which is the same stack with a layer of HfO₂, less this stack's.", "check_against_measurements": "This method missed its check: for six elements, differences between mean shifts were 0.32 V off, where 0.25 was allowed and predicting no change gives 0.44. That supports a large change's direction, and not its size. The other quantities are unchecked. No measured shift was compared for Mo. No measured shift was compared for Nb.", "limits": "There is no silicon channel, gate metal or fixed charge, and the layer was put at the interface by hand. The potentials have no explicit long-range electrostatics. PET-MAD's energies favour large dipoles more than r²SCAN's do, so it probably exaggerates differences between layers. The slab's free faces can set its gap. The melt's height is fixed by an assumed volume for each oxide, which the added thickness mostly repeats.", "note": "This is one small glass. Its step scatters from glass to glass by 0.6 to 1.2 V, depending on the layer, so only the mean of many is a prediction. A state's shares are as the DFT code divides it among the atoms, and another division would give other shares.", "zero_of_the_shifts": "The blank only adds HfO₂ to HfO₂, which should shift nothing, yet its vacuum step lies 0.26 ± 0.05 V from that of the stack with no layer, for an unknown cause. So the zero of these shifts is unsure by about that much, and those from the blank were mostly more negative than the measured ones. This layer's mean shift is negative from the blank and positive from the stack with no layer, so the calculation doesn't show which way it moves a threshold.", "threshold_shift_of_all_cells_V": {"mean": -0.178, "standard_error": 0.065, "cells": 124, "mean_from_the_stack_with_no_layer": 0.084}, "r2SCAN": {"vacuum_step_hafnia_less_silica_eV": -1.598, "slab_gap_eV": 2.747, "highest_filled_state_shares": {"Si": 0.0, "O": 0.95, "Hf": 0.04, "Mo": 0.0, "Nb": 0.0}, "lowest_empty_state_shares": {"Si": 0.01, "O": 0.4, "Hf": 0.0, "Mo": 0.51, "Nb": 0.08}, "threshold_shift_V": 0.637, "largest_force_left_eV_per_angstrom": 0.085, "dopants": {"Mo": {"effective_coordination_number": 4.08, "oxygen_bond_angstrom": 1.787, "share_of_its_oxygens_on_Si": 0.44, "share_of_its_oxygens_on_Hf": 0.11}, "Nb": {"effective_coordination_number": 4.83, "oxygen_bond_angstrom": 1.925, "share_of_its_oxygens_on_Si": 0.17, "share_of_its_oxygens_on_Hf": 0.72}}, "Si_O_Si_bridges": 43, "oxygens_on_one_Si": 10, "O_O_bonds": 0}, "structure_from_the_learned_potentials": {"cell_angstrom": [10.5, 10.5, 30.0], "elements": "Si O Si O O Si Si O Si O O O O Si O Si O O O O Si O Si O O Si Si Si O O O O Si O O Si O O O Si O O O Si O Si O O O O O O O Si Si O O O O O O O Si Si Si O Si O O Si O O Hf Hf Hf Hf Hf O O O Hf Hf O Hf Hf O O O O O O Hf O O O O O O Hf Hf O Hf O O O O O O Hf O O O Hf O Hf O Hf Hf O O O O O Hf O Hf O O O O O Hf Hf O Hf Hf O O O O O O O O Mo O O O O O Nb O O O O Nb Nb O O O Mo O O O O O Nb O O Nb O Nb O", "tags": "11110010100100000000010111100001010100101010001010110011000111111111001122212222211122112112121211111212111212122212112122121212122112212111212211111111111111111111111111111", "positions_angstrom": [[7.875, 5.152, 8.76], [3.883, 4.47, 13.544], [5.441, 9.997, 12.497], [5.041, 8.453, 12.385], [0.617, 8.298, 5.699], [5.634, 7.336, 8.38], [5.194, 4.932, 12.772], [6.863, 6.361, 8.829], [1.257, 7.418, 11.142], [8.092, 10.269, 7.775], [0.619, 5.64, 5.835], [5.012, 7.914, 9.754], [3.835, 1.949, 5.209], [0.667, 4.243, 6.665], [4.625, 6.351, 7.554], [8.202, 0.136, 6.181], [4.425, 3.103, 7.45], [7.179, 9.641, 5.369], [0.771, 4.534, 8.263], [8.822, 2.155, 8.41], [4.677, 1.736, 8.289], [4.866, 6.026, 11.631], [8.435, 2.931, 7.043], [2.665, 10.106, 9.714], [5.943, 3.775, 11.918], [1.343, 6.51, 14.088], [3.377, 0.762, 10.606], [1.352, 7.004, 6.295], [7.817, 1.752, 6.058], [5.42, 7.312, 5.207], [9.778, 3.491, 6.343], [0.589, 8.658, 10.329], [3.579, 0.453, 5.852], [7.867, 2.18, 11.788], [2.006, 3.444, 6.232], [4.439, 7.5, 11.208], [9.753, 10.49, 5.7], [1.272, 7.04, 7.928], [10.235, 1.725, 16.482], [5.799, 8.831, 5.774], [4.756, 0.276, 11.297], [2.869, 7.014, 5.746], [2.41, 1.263, 11.787], [7.788, 0.97, 8.824], [6.238, 1.427, 8.613], [0.658, 9.84, 6.197], [7.883, 4.294, 10.124], [2.009, 0.063, 5.642], [9.27, 5.972, 8.543], [0.725, 9.852, 7.806], [7.964, 0.198, 10.205], [9.564, 0.291, 12.323], [3.978, 0.544, 7.43], [3.627, 3.347, 6.054], [7.754, 4.912, 14.15], [0.409, 0.752, 10.128], [5.976, 8.555, 7.367], [4.214, 4.76, 5.456], [7.401, 4.099, 7.566], [6.235, 5.437, 13.921], [0.834, 7.135, 12.698], [3.847, 1.958, 9.647], [7.533, 3.727, 11.585], [0.368, 5.977, 8.812], [8.104, 0.6, 11.747], [2.844, 7.622, 11.17], [1.057, 9.952, 9.418], [8.346, 4.617, 12.669], [4.566, 9.791, 5.291], [4.319, 6.324, 5.951], [2.571, 4.727, 17.045], [0.766, 6.1, 10.356], [6.794, 4.479, 23.261], [9.382, 2.726, 24.359], [4.131, 9.728, 24.352], [2.522, 7.92, 19.512], [9.384, 9.726, 24.357], [8.235, 0.979, 24.785], [5.385, 6.227, 22.776], [2.664, 6.228, 22.972], [1.548, 4.479, 23.263], [5.112, 6.278, 20.662], [3.787, 6.333, 19.09], [0.032, 2.778, 20.605], [9.381, 6.225, 24.359], [5.425, 4.482, 24.736], [0.558, 7.35, 15.296], [1.254, 6.195, 19.194], [0.175, 7.981, 24.725], [4.584, 8.833, 16.232], [9.902, 4.967, 16.842], [1.548, 7.979, 23.256], [8.952, 9.766, 19.092], [8.234, 4.479, 24.787], [2.132, 7.964, 17.444], [0.174, 4.474, 24.733], [1.64, 2.678, 19.249], [1.237, 0.958, 21.073], [1.367, 1.148, 15.668], [8.921, 3.11, 16.84], [3.941, 1.157, 20.5], [6.797, 7.974, 23.257], [2.892, 6.965, 14.517], [2.661, 2.731, 22.976], [6.474, 0.878, 21.086], [2.736, 2.496, 15.241], [3.95, 4.473, 20.794], [0.136, 2.721, 22.777], [2.596, 4.609, 19.139], [7.915, 6.225, 22.965], [6.525, 8.049, 21.067], [5.382, 2.737, 22.776], [6.798, 0.979, 23.258], [2.661, 9.729, 22.964], [10.276, 9.79, 20.677], [5.424, 0.98, 24.724], [7.705, 0.876, 19.332], [5.149, 9.71, 20.62], [8.235, 7.972, 24.785], [9.177, 4.432, 21.04], [7.91, 2.73, 22.971], [2.984, 7.982, 24.782], [9.249, 7.978, 20.829], [4.132, 2.73, 24.362], [1.251, 7.943, 21.131], [1.545, 0.978, 23.258], [1.248, 4.483, 21.072], [2.984, 0.977, 24.783], [2.39, 0.859, 17.436], [0.133, 9.73, 22.772], [5.425, 7.979, 24.728], [7.857, 7.987, 19.338], [5.089, 2.805, 20.703], [2.984, 4.482, 24.793], [4.133, 6.229, 24.361], [10.425, 6.192, 20.698], [5.384, 9.724, 22.769], [7.146, 9.962, 15.676], [1.183, 9.72, 19.241], [6.514, 4.556, 21.147], [0.14, 6.224, 22.778], [8.496, 6.241, 14.77], [0.175, 0.974, 24.731], [7.907, 9.726, 22.975], [0.529, 1.482, 11.966], [7.998, 3.645, 15.113], [7.02, 10.238, 12.575], [0.082, 3.045, 11.593], [0.748, 1.527, 13.76], [5.112, 1.246, 16.616], [7.825, 4.607, 19.627], [4.904, 0.056, 13.967], [6.582, 6.227, 19.281], [9.235, 3.148, 18.941], [9.225, 1.125, 20.719], [2.746, 8.342, 15.837], [2.396, 0.735, 19.269], [1.362, 4.947, 14.406], [1.933, 9.791, 15.11], [8.516, 7.724, 17.312], [5.517, 10.312, 15.682], [7.455, 1.743, 17.392], [8.996, 6.095, 19.215], [7.25, 4.349, 17.628], [6.67, 2.78, 19.466], [4.366, 3.239, 18.618], [5.807, 3.077, 17.408], [4.947, 3.938, 16.039], [6.466, 9.707, 19.06], [3.045, 4.257, 15.301], [3.664, 9.66, 19.152], [9.517, 6.632, 16.26], [3.994, 7.989, 20.982]]}, "structure_after_r2SCAN": {"cell_angstrom": [10.5, 10.5, 30.0], "elements": "Si O Si O O Si Si O Si O O O O Si O Si O O O O Si O Si O O Si Si Si O O O O Si O O Si O O O Si O O O Si O Si O O O O O O O Si Si O O O O O O O Si Si Si O Si O O Si O O Hf Hf Hf Hf Hf O O O Hf Hf O Hf Hf O O O O O O Hf O O O O O O Hf Hf O Hf O O O O O O Hf O O O Hf O Hf O Hf Hf O O O O O Hf O Hf O O O O O Hf Hf O Hf Hf O O O O O O O O Mo O O O O O Nb O O O O Nb Nb O O O Mo O O O O O Nb O O Nb O Nb O", "tags": "11110010100100000000010111100001010100101010001010110011000111111111001122212222211122112112121211111212111212122212112122121212122112212111212211111111111111111111111111111", "positions_angstrom": [[7.84, 5.118, 8.811], [3.636, 4.729, 13.564], [5.428, 10.007, 12.526], [5.118, 8.444, 12.353], [0.617, 8.298, 5.699], [5.634, 7.336, 8.38], [4.976, 5.062, 12.764], [6.863, 6.361, 8.829], [1.238, 7.54, 11.132], [8.092, 10.269, 7.775], [0.619, 5.64, 5.835], [4.975, 7.947, 9.722], [3.835, 1.949, 5.209], [0.667, 4.243, 6.665], [4.625, 6.351, 7.554], [8.202, 0.136, 6.181], [4.425, 3.103, 7.45], [7.179, 9.641, 5.369], [0.771, 4.534, 8.263], [8.822, 2.155, 8.41], [4.677, 1.736, 8.289], [4.693, 6.035, 11.509], [8.435, 2.931, 7.043], [2.634, 10.165, 9.72], [5.771, 3.823, 12.074], [1.117, 6.875, 14.125], [3.353, 0.805, 10.624], [1.352, 7.004, 6.295], [7.817, 1.752, 6.058], [5.42, 7.312, 5.207], [9.778, 3.491, 6.343], [0.538, 8.719, 10.274], [3.579, 0.453, 5.852], [7.765, 2.278, 11.949], [2.006, 3.444, 6.232], [4.398, 7.566, 11.18], [9.753, 10.49, 5.7], [1.272, 7.04, 7.928], [9.939, 2.226, 16.412], [5.799, 8.831, 5.774], [4.702, 0.266, 11.333], [2.869, 7.014, 5.746], [2.365, 1.347, 11.774], [7.788, 0.97, 8.824], [6.238, 1.427, 8.613], [0.658, 9.84, 6.197], [7.678, 4.257, 10.17], [2.009, 0.063, 5.642], [9.272, 5.902, 8.709], [0.725, 9.852, 7.806], [7.938, 0.31, 10.261], [9.55, 0.424, 12.322], [3.978, 0.544, 7.43], [3.627, 3.347, 6.054], [7.508, 5.248, 14.131], [0.383, 0.822, 10.096], [5.976, 8.555, 7.367], [4.214, 4.76, 5.456], [7.401, 4.099, 7.566], [5.992, 5.732, 13.846], [0.708, 7.402, 12.669], [3.867, 1.975, 9.658], [7.355, 3.802, 11.679], [0.392, 5.972, 8.848], [8.062, 0.712, 11.806], [2.814, 7.821, 11.249], [1.035, 10.016, 9.402], [8.136, 4.806, 12.696], [4.566, 9.791, 5.291], [4.319, 6.324, 5.951], [2.28, 5.201, 17.079], [0.87, 6.164, 10.372], [6.331, 4.983, 23.31], [8.918, 3.23, 24.408], [3.668, 10.232, 24.401], [2.108, 8.422, 19.569], [8.92, 10.23, 24.406], [7.771, 1.483, 24.834], [4.922, 6.731, 22.825], [2.2, 6.732, 23.021], [1.084, 4.983, 23.312], [4.698, 6.775, 20.696], [3.392, 6.846, 19.125], [-0.371, 3.281, 20.654], [8.917, 6.729, 24.408], [4.962, 4.986, 24.784], [0.292, 7.764, 15.264], [0.86, 6.67, 19.256], [-0.289, 8.485, 24.774], [4.249, 9.234, 16.419], [9.558, 5.455, 16.862], [1.084, 8.483, 23.304], [8.545, 10.238, 19.124], [7.77, 4.983, 24.836], [1.692, 8.432, 17.499], [-0.289, 4.978, 24.782], [1.264, 3.185, 19.312], [0.812, 1.459, 21.118], [1.075, 1.573, 15.659], [8.624, 3.568, 16.905], [3.529, 1.656, 20.546], [6.333, 8.478, 23.306], [2.654, 7.303, 14.625], [2.197, 3.235, 23.024], [6.042, 1.374, 21.133], [2.448, 2.934, 15.358], [3.541, 4.95, 20.788], [-0.327, 3.225, 22.826], [2.21, 5.114, 19.146], [7.452, 6.729, 23.014], [6.096, 8.534, 21.093], [4.918, 3.241, 22.825], [6.334, 1.483, 23.306], [2.197, 10.234, 23.013], [9.859, 10.277, 20.716], [4.96, 1.484, 24.773], [7.299, 1.338, 19.391], [4.726, 10.197, 20.664], [7.771, 8.476, 24.834], [8.738, 4.919, 21.092], [7.446, 3.234, 23.02], [2.521, 8.486, 24.831], [8.814, 8.469, 20.868], [3.668, 3.234, 24.411], [0.807, 8.447, 21.174], [1.082, 1.482, 23.307], [0.807, 4.98, 21.141], [2.521, 1.481, 24.832], [2.012, 1.348, 17.499], [-0.33, 10.234, 22.82], [4.962, 8.483, 24.777], [7.466, 8.459, 19.354], [4.702, 3.292, 20.727], [2.52, 4.986, 24.841], [3.669, 6.733, 24.41], [10.009, 6.687, 20.748], [4.92, 10.228, 22.818], [6.863, 10.318, 15.894], [0.769, 10.221, 19.288], [6.086, 5.052, 21.184], [-0.324, 6.728, 22.827], [8.224, 6.616, 14.704], [-0.289, 1.478, 24.78], [7.444, 10.23, 23.024], [0.488, 1.632, 11.899], [7.693, 4.053, 15.186], [6.996, 10.316, 12.633], [0.027, 3.158, 11.407], [0.653, 1.85, 13.697], [4.831, 1.69, 16.461], [7.417, 5.102, 19.668], [4.8, 0.064, 13.962], [6.179, 6.701, 19.308], [8.911, 3.677, 18.979], [8.811, 1.619, 20.747], [2.435, 8.721, 15.93], [1.989, 1.24, 19.325], [1.085, 5.314, 14.456], [1.719, 10.198, 15.178], [8.195, 8.146, 17.304], [5.233, 10.632, 15.744], [7.137, 2.2, 17.455], [8.597, 6.588, 19.27], [6.901, 4.81, 17.672], [6.328, 3.263, 19.524], [4.045, 3.663, 18.632], [5.49, 3.514, 17.425], [4.676, 4.429, 16.075], [6.046, 10.197, 19.099], [2.782, 4.691, 15.337], [3.25, 10.147, 19.215], [9.195, 7.09, 16.214], [3.564, 8.476, 21.041]]}, "run_times": ["melt and quench of 2 cells with the learned potential PET-MAD, 64 runs (173 atoms): 2,499 to 8,274 s each on 4 vCPUs (AMD EPYC, Intel Xeon).", "r²SCAN relaxation, 127 runs (173 atoms): 129 to 1,338 s each on 16 vCPUs (AMD EPYC, Intel Xeon).", "HSE06 single point, 4 runs (173 atoms): 445 to 1,099 s each on 16 vCPUs (AMD EPYC, Intel Xeon)."]}